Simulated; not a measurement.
{"formula": "URu2Rh", "space_group": "P4/mmm", "property": "electric field gradients and quadrupole couplings", "method": {"name": "r²SCAN", "program": "dft", "known_error": "In our tests on 74 crystals, 83 quadrupole couplings of various elements lay typically 10% from the measured ones, and within 25% four times in five, though small ones can be far off."}, "notes": ["The gradients are for atoms at rest. Vzz is the tensor's principal value of largest size. A coupling is the size of eQVzz/h, for the isotope's tabulated quadrupole moment Q (Stone, IAEA, INDC(NDS)-0833, 2021).", "Spin–orbit coupling is left out, which can move the gradients at and beside U. In our tests it moved some heavy elements' by next to nothing, and Bi's in Bi₂Se₃ by over half.", "The remaining notes are on the crystal's structure and ground state.", "DFT can miss strong correlation in the 5f bands of uranium, so the real states at the Fermi level may be quite different."], "caution": "Some of these results are doubtful; see the notes after them.", "values": {"sites": {"U": {"Vzz_1e21_V_per_m2": null}, "Ru": {"Vzz_1e21_V_per_m2": -8.51, "asymmetry": 0.1, "Vzz_axis": "at right angles to c", "isotope": "101Ru", "quadrupole_coupling_size_MHz": 94.6, "highest_NQR_line_MHz": 28.3}, "Rh": {"Vzz_1e21_V_per_m2": -7.37, "asymmetry": 0.0}}}, "structure": {"cell": {"a": 4.008, "c": 3.898}, "sites": [["U", "1a", 0, 0, 0], ["Ru", "2e", 0, 0.5, 0.5], ["Rh", "1c", 0.5, 0.5, 0]], "relaxed_in": "r²SCAN", "starting_structure": "a calculated one from the Materials Project"}, "ground_state": {"method": "r²SCAN", "program": "dft", "energy_above_hull_meV_per_atom": 0, "magnetic_order": "none"}, "notes_on_the_results": {"notes": ["In 10²¹ V/m², Vzz comes out as +10.1 (asymmetry 0.00) at U. That isn't given as a value, since the f shell may be partly filled, and this calculation can't be relied on for which of its orbitals are filled.", "Among the atoms of Ru, Vzz lies along 2 different directions.", "By Löwdin's projections, Ru's d orbitals hold 7.18 electrons, and dxy + dx²−y² − (dxz + dyz)/2 − dz² is +0.02, with z along the axis of Vzz. These counts move charge from anions to cations, so they compare only between sites with like neighbours, and to about 0.03 electron. A positive imbalance makes Vzz more positive, but uneven p orbitals, which aren't counted, often outweigh it.", "At Rh, a coarser mesh of k-points may change the gradient by up to a quarter, or by 0.04 × 10²¹ V/m² where it is small."]}, "run_times": {"this_property": ["r²SCAN single point with electric field gradients (4 atoms, 15,680 k-points): 43 s on 16 vCPUs (AMD EPYC).", "r²SCAN single point with electric field gradients (4 atoms, 6,000 k-points): 40 s on 4 vCPUs (AMD EPYC).", "r²SCAN single point (4 atoms, 3,380 k-points): 35 s on 4 vCPUs (AMD EPYC).", "Together these used 16 vCPU-minutes."]}}